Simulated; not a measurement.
{"fragment": "H", "formula": "H", "covered_by": "CH3*, 8 in the cell, or 5.1 a nm²", "face": "PtSi(011)", "about": "Part of a network of reactions for the thermal atomic layer deposition of PtSi on itself. The slab was cut from the crystal at rev-vdW-DF2's lattice (a = 5.657, b = 3.626, c = 5.967 Å), and is 8.2 Å thick, with its lowest 50% of atoms held and Si outermost. In rev-vdW-DF2 it had the lowest surface energy of 37 endings of 9 low-index faces that aren't polar, each in its smallest cell, at chemical potentials midway between those of the film's equilibria with its two neighbouring solids. In rev-vdW-DF2's tests of this slab with Cl, CO and an adatom, a finer k-mesh than the energies' moved an energy of adsorption by up to 0.02 eV (1.4%), and more held layers by 0.11 eV (9.7%), where the percentages are of those energies' mean size.", "method": "Plane-wave PAW DFT in our DFT code. rev-vdW-DF2 made the structures and vibrations, from starts that learned potentials proposed, and r²SCAN+rVV10, optB88-vdW and RPBE are single points on those structures. optB88-vdW is close kin to rev-vdW-DF2, so their agreement shows little. RPBE has no dispersion, so it binds large fragments too weakly, to the slab and to each other. A star marks what is adsorbed. Energies are electronic, with no zero-point energy unless they say so. PET-MAD ran with D3 dispersion. The slab is Pt48Si48, with its lowest 48 atoms held, in a cell of 1.58 nm² by 25 Å, with a dipole correction. Its k-mesh is 2×2 shifted for structures and 2×2 shifted for energies, which are extrapolated from a Gaussian smearing of 0.2 eV. Each energy had a search for lower electronic states. rev-vdW-DF2's also tested for a magnet, and the other methods have spin only where it found one. In a bond or a structure the slab's atoms are marked (s) and the layer's (l), and z is from the slab's highest atom under the layer alone. Atoms count as bonded within 1.22 times the sum of their covalent radii plus 0.1 Å, and hollows of different stacking aren't told apart. Wavenumbers are with the slab held still, so by the reduced mass the stretch of a bond to one of its atoms is too low, by up to about half where that atom is much the lighter. The layer is held still too, so the stretch of a heavy atom's bond to one of its light atoms can be several times too low. The layer's copies are spectators, and whatever the equation names is added to them. Every structure has that same count, which stay whole on the slab but are arranged anew, and its energy is taken against the layer alone, as its own search arranged it, which needn't be the lowest way. What is added can squeeze the spectators into the rest of a small cell, which can cost more than on a wide face at this coverage. Only a metal atom that is added, bare or in a complex, may bond to spectators, and not if one of its ligands is their like. Any other bond to one counts as another species, and so as another step. Whether such a layer would form, or last at a process's temperature, isn't tested here.", "the_layer_alone_in_rev-vdW-DF2": {"copies_by_their_bonds": {"C to 1 Si": 8}}, "known_errors": ["Against 9 binding energies of H, O and small molecules on Ru, Rh and Ir, derived from measurements, the mean absolute error was 0.33 eV (29% of the mean size) in rev-vdW-DF2, 0.49 (43%) in r²SCAN+rVV10, 0.33 (29%) in optB88-vdW and 0.29 (25%) in RPBE. In rev-vdW-DF2, all of them were too strong. RPBE's error is mostly that of NH₃ and two alkanes, which it binds too weakly or not at all. In rev-vdW-DF2, 7 differences between them of over 0.2 eV (0.61 on average) were 25% off, and 100% had the right sign. So rev-vdW-DF2 missed our pass mark (0.2 eV and 25%, with differences under 50% off and 85% right in sign). Trends between faces are barely tested. No measured case had a halogen, a precursor or a large ligand, or was on Mo or a compound.", "That check is of clean faces. Among spectators only two values were checked, water's binding among O on Ru and CO's barrier to burning among O on Rh (with 0.44 of a layer, against the measured 0.5), and the mean absolute error was 0.18 eV (20% of the mean size) in rev-vdW-DF2, 0.33 (37%) in r²SCAN+rVV10, 0.18 (21%) in optB88-vdW and 0.27 (30%) in RPBE. These are too few for a pass.", "A lower arrangement may exist. A fragment that is no step's reactant has seldom had such a start.", "Of 161 random states and tops on covered faces, a search twice as long from another seed found one lower by over 0.1 eV for 29 (18%), by 1.12 eV at most, and only a higher one for 25. It found one for 1 of the 2 that had none.", "In 14 random cases with no spin in the narrower cells, VASP's r²SCAN+rVV10 gave the saddles' heights over their two ends within 0.008 eV of this program's on average (1.0% of their mean size), and 0.04 eV at worst."], "search": "The learned potential PET-MAD relaxed 60 starts, and then 32 changes to the lowest. Some were set aside, as a spectator rose out of contact with the slab (4 starts). Another learned potential relaxed the lowest again. DFT relaxed 4 of the proposed structures.", "reaction": "0.5 H2(g) → H*", "its_energy_eV": {"covered": {"rev-vdW-DF2": 0.04, "r²SCAN+rVV10": -0.01, "optB88-vdW": 0.08, "RPBE": 0.23, "range": "0.24 eV, of values near zero (0.09 eV without RPBE)", "signs": "too near zero to tell"}, "clean": {"rev-vdW-DF2": -0.64, "r²SCAN+rVV10": -0.82, "optB88-vdW": -0.64, "RPBE": -0.59}}, "rise_from_the_clean_face_eV": {"rev-vdW-DF2": 0.69, "r²SCAN+rVV10": 0.81, "optB88-vdW": 0.72, "RPBE": 0.83, "range": "0.14 eV, 18% of their mean size (0.12 eV without RPBE)", "signs": "agree"}, "in_rev-vdW-DF2": {"bonded": "H to 1 Pt", "bonded_on_the_clean_face": "H to 1 Si", "bonds_to_the_slab_Å": {"H1–Pt(s)": [1.63]}, "bader_charge_e": -0.1, "work_function_eV": {"the_layer_alone": 4.02, "with_it": 4.04}, "wavenumbers_cm-1": "476 564 1940", "to_the_nearest_spectators_Å": ["H1–H(l) 2.39", "H1–C(l) 2.98", "H1–C(l) 3.18"], "structure_Å": "H1 0.00 0.00 0.76; Pt(s) 0.57 -0.05 -0.77; H(l) -2.09 0.02 1.92; C(l) 2.33 1.46 1.92; C(l) 1.69 -2.47 1.84"}, "run_times": ["a search for a fragment's layers with the learned potential PET-MAD (176 atoms): 6,573 s on 16 vCPUs (AMD EPYC).", "anneals by molecular dynamics, and relaxations with a learned potential, and not DFT (128 atoms): 120 s on one shared H100.", "relaxations with a learned potential, and not DFT, 2 runs (128 to 129 atoms): 1 to 2 s each on one shared H100.", "rev-vdW-DF2 relaxation of a slab in our DFT code, 7 runs (128 to 129 atoms): 218 to 419 s each on 16 vCPUs (AMD EPYC, Intel Xeon).", "rev-vdW-DF2 single point on a slab in our DFT code, with a search for lower electronic states, 3 runs (128 to 129 atoms): 58 to 392 s each on 16 vCPUs (AMD EPYC, Intel Xeon).", "a search for a fragment's poses with the learned potential PET-MAD (97 atoms): 71 s on 16 vCPUs (AMD EPYC).", "a search for a fragment's poses among spectators with the learned potential PET-MAD (129 atoms): 388 s on 16 vCPUs (Intel Xeon).", "r²SCAN+rVV10 single point on a slab in our DFT code, with a search for lower electronic states, 2 runs (128 to 129 atoms): 221 to 275 s each on 16 vCPUs (AMD EPYC, Intel Xeon).", "optB88-vdW single point on a slab in our DFT code, with a search for lower electronic states, 2 runs (128 to 129 atoms): 58 to 74 s each on 16 vCPUs (AMD EPYC, Intel Xeon).", "RPBE single point on a slab in our DFT code, with a search for lower electronic states, 2 runs (128 to 129 atoms): 35 to 40 s each on 16 vCPUs (AMD EPYC).", "rev-vdW-DF2 force constants of an adsorbate by finite differences in our DFT code (129 atoms): 120 s on 16 vCPUs (AMD EPYC)."]}